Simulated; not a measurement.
{"formula": "CoAs3", "space_group": "Im-3", "property": "Seebeck coefficient against doping and temperature", "of": {"carriers": "holes"}, "method": {"name": "Boltzmann equation at a constant relaxation time, on r²SCAN's bands with spin–orbit coupling", "program": "The DFT code and BoltzTraP2 26.3.1", "known_error": "In our tests on 18 doped crystals with gaps under 1 eV in r²SCAN, it missed 76 measured coefficients by 24 μV/K in the median, and nine in ten by under 100."}, "notes": ["BoltzTraP2 interpolated the bands from 116 k-points that symmetry leaves distinct, and misses further points near the edges by about 4 meV.", "The undoped values hang on the gap, and the coefficient above all on the assumption that electrons and holes have the same relaxation time.", "Each mass is that of one parabolic band with as many holes and the same conductivity or Seebeck coefficient. Those are of the holes alone, and count the undoped crystal's own among them.", "While one sign of carrier conducts, the coefficient depends on how the relaxation time changes with energy, and not on its length. The second set of values has scattering in proportion to the density of states, which in doped crystals missed measurements by more, nearly always falling short, and sometimes had the wrong sign.", "Doping only moves the Fermi level in the static crystal's bands, which is crude at 10²¹ per cm³. Phonon drag and polarons are left out, and whether the crystal can be so doped or so heated isn't calculated."], "caution": "Some of these results are doubtful; see the notes after them.", "values": {"net_doping_per_cm3": [1e+18, 1e+19, 1e+20, 1e+21], "seebeck_coefficient_microvolt_per_K": {"300 K": [160, 65, 27, null], "600 K": [106, 114, 54, null], "900 K": [79, 96, 80, null]}, "seebeck_coefficient_with_scattering_by_density_of_states_microvolt_per_K": {"300 K": [88, 11, 0, null], "600 K": [74, 38, 0, null], "900 K": [55, 45, 3, null]}, "conductivity_over_relaxation_time_1e18_per_ohm_m_s": {"300 K": [0.31, 1.9, 9.7, null], "600 K": [1.0, 1.9, 9.4, null], "900 K": [2.6, 3.0, 9.0, null]}, "undoped_seebeck_coefficient_microvolt_per_K": {"300 K": 193, "600 K": 99, "900 K": 76}, "undoped_seebeck_coefficient_with_scattering_by_density_of_states_microvolt_per_K": {"300 K": 187, "600 K": 79, "900 K": 56}, "undoped_conductivity_over_relaxation_time_1e18_per_ohm_m_s": {"300 K": 0.087, "600 K": 0.97, "900 K": 2.5}, "undoped_carriers_of_each_sign_per_cm3": {"300 K": 2.4e+17, "600 K": 4.4e+18, "900 K": 1.6e+19}, "fermi_level_below_the_valence_band_top_eV": {"300 K": [0.04, 0.17, 0.46, null], "600 K": [0.08, 0.15, 0.45, null], "900 K": [0.16, 0.18, 0.43, null]}, "conductivity_mass_in_electron_masses": {"300 K": [0.093, 0.15, 0.29, null], "600 K": [0.14, 0.17, 0.3, null], "900 K": [0.2, 0.21, 0.31, null]}, "seebeck_mass_in_electron_masses": {"300 K": [0.071, 0.1, 0.19, null], "600 K": [0.1, 0.12, 0.2, null], "900 K": [0.14, 0.14, 0.2, null]}, "highest_power_factor_over_relaxation_time_1e10_W_per_m_K2_s": {"300 K": 0.87, "600 K": 2.9, "900 K": 5.7}, "doping_at_that_power_factor_per_cm3": {"300 K": 3e+18, "600 K": 4e+19, "900 K": 1e+20}, "seebeck_coefficient_at_that_power_factor_microvolt_per_K": {"300 K": 111, "600 K": 77, "900 K": 80}, "with_a_coefficient_of_at_least_100_microvolt_per_K": {"highest_power_factor_over_relaxation_time_1e10_W_per_m_K2_s": {"600 K": 2.8, "900 K": 5.2}, "doping_at_that_power_factor_per_cm3": {"600 K": 2e+19, "900 K": 4e+19}, "seebeck_coefficient_at_that_power_factor_microvolt_per_K": {"600 K": 101, "900 K": 100}}, "gap_of_these_bands_eV": 0.17}, "structure": {"cell": {"a": 8.2}, "sites": [["Co", "8c", 0.25, 0.25, 0.25], ["As", "24g", 0, 0.1507, 0.3417]], "relaxed_in": "r²SCAN", "starting_structure": "a measured one from the Crystallography Open Database"}, "ground_state": {"method": "r²SCAN", "program": "dft", "energy_above_hull_meV_per_atom": 0, "magnetic_order": "none"}, "notes_on_the_results": {"notes": ["The undoped crystal's own electrons and holes change the coefficient by 10 μV/K or more up to 10¹⁹ per cm³ at 600 K and up to 10¹⁹ at 900 K, and the second set's often at heavier doping and lower temperature too. Those values hang on the gap, and on giving electrons and holes the same relaxation time. r²SCAN usually makes a gap too narrow. HSE06 gives these bands a gap of 0.58 eV.", "The bands have a gap of 0.17 eV, against a gap of 0.18 eV without spin–orbit coupling.", "Within 0.3 eV of their top, the valence bands have maxima at Γ (one valley).", "A null Seebeck coefficient at one doping is where the Fermi level would lie over 0.5 eV beyond the gap, which wasn't calculated.", "The highest power factor is sought among the dopings of 10¹⁷ to 10²¹ per cm³ that give the coefficient the carriers' own sign, and leave the Fermi level within 0.5 eV of the gap. At 600 and 900 K its coefficient is under 100 μV/K in size, so the carriers' own conduction of heat would leave a poor thermoelectric.", "The remaining notes are on the crystal's structure and ground state.", "In r²SCAN, a gap as narrow as this crystal's is often half the real one, or less."]}, "run_times": {"this_property": ["r²SCAN+SOC single point with band energies, 4 runs (16 atoms, 4×4×4 k-mesh): from 17 s (bands at 18 k-points) to 57 s (bands at 80 k-points) on 16 vCPUs (AMD EPYC), summing to 1.9 min.", "BoltzTraP2, band interpolation and Boltzmann transport (16 atoms, 7 bands, 116 irreducible k-points): 6 s on 4 vCPUs (AMD EPYC).", "BoltzTraP2, band interpolation and search for valleys (16 atoms, 7 bands, 116 irreducible k-points): 6 s on 4 vCPUs (AMD EPYC).", "Together these used 32 vCPU-minutes."]}}